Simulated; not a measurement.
{"formula": "DyRhIn", "space_group": "P-62m", "property": "plasma frequency and Fermi velocity", "method": {"name": "r²SCAN", "program": "Our DFT code and BoltzTraP2 26.3.1", "known_error": "In our tests on 28 metals, its plasma frequencies missed the measured ones by 13% in the median and were mostly too high, most of all in the magnets Fe and FeSn, at 1.7 and 2.6 times the measured."}, "notes": ["BoltzTraP2 interpolated the bands from 1536 irreducible k-points. The sums over the Fermi surface are at 300 K, without spin–orbit coupling. The plasma frequency is Drude's, unscreened. All electrons are taken to have one mean free path λ, which isn't calculated. Correlations that make electrons heavier are left out.", "The remaining notes are on the crystal's structure and ground state.", "A real form can lie above another if it is made at high pressure or temperature. DFT can also misrank two forms, as r²SCAN puts rutile above anatase, and hcp Co above bcc.", "Dy is calculated as trivalent, with its 4f electrons held in the core, so their moment and levels are left out. Its PAW file is pslibrary's, regenerated with an added f projector that was set by agreement with VASP."], "caution": "The crystal's structure or ground state is in some doubt; see the notes after the results.", "values": {"plasma_frequency_eV": 3.42, "rms_fermi_velocity_1e5_m_per_s": 4.05, "resistivity_times_mean_free_path_1e-16_ohm_m2": 18.3, "lowest_plasma_frequency_eV": 2.91, "highest_plasma_frequency_eV": 4.25, "resistivity_times_mean_free_path_along_best_axis_1e-16_ohm_m2": 12.0, "resistivity_times_mean_free_path_along_worst_axis_1e-16_ohm_m2": 25.0}, "structure": {"cell": {"a": 7.469, "c": 3.9}, "sites": [["Dy", "3f", 0.4068, 0, 0], ["Rh", "1a", 0, 0, 0], ["Rh", "2d", "1/3", "2/3", 0.5], ["In", "3g", 0.7437, 0, 0.5]], "relaxed_in": "r²SCAN", "starting_structure": "a measured one from the Crystallography Open Database"}, "ground_state": {"method": "r²SCAN", "program": "our DFT code", "energy_above_hull_meV_per_atom": 6, "magnetic_order_without_4f_moments": "none"}, "notes_on_the_results": {"notes": ["The plasma frequency is 2.91 eV in the ab plane and 4.25 along c, with a root mean square of 3.42. On their own k-mesh, these sums have 0.57 states per eV and atom at the Fermi level.", "The resistivity times λ is 25.0 × 10⁻¹⁶ Ω m² in the ab plane and 12.0 along c, with a harmonic mean of 18.3.", "The remaining notes are on the crystal's structure and ground state.", "The crystal lies 6 meV per atom above another structure of this formula, one built by analogy with a form of LuRhIn, in space group Pnma."]}, "run_times": {"this_property": ["Our DFT code, r²SCAN single point with band energies, 2 runs (9 atoms, 270 k-points): 17 s (bands at 56 k-points) and 29 s (bands at 108 k-points) on 4 vCPUs (AMD EPYC).", "Our DFT code, r²SCAN single point with band energies, 7 runs (9 atoms, 270 k-points): from 17 s (bands at 320 k-points) to 66 s (bands at 1,536 k-points) on 16 vCPUs (AMD EPYC), summing to 3.3 min.", "BoltzTraP2, band interpolation and Boltzmann transport, 5 runs (9 atoms, 6 bands): from 4 s (56 irreducible k-points) to 19 s (1,536 irreducible k-points) on 4 vCPUs (AMD EPYC), summing to 39 s.", "Together these used 58 vCPU-minutes."]}}